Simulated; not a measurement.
{"formula": "NaAg(CN)2", "space_group": "C2/c", "property": "relaxed structure and formation energy", "method": {"name": "r²SCAN", "program": "dft", "known_error": "On compounds other than oxides and halides in our tests, it missed measured formation enthalpies by 0.06 eV per atom and volumes by 1.6% on average. Its competing phases and elements may have used any of our builds. Put on one zero, their energies agreed within 0.13 meV per atom in nine of ten, but about one magnetic run in fifty ended in another state."}, "notes": ["A learned potential took the relaxation's first steps, and DFT finished it. No distortion of lower symmetry was looked for, except any that an order of spins or orbitals brings, so the crystal may be unstable against one.", "The hull is built from a list of measured and predicted phases of these elements, in the same method. Most of those were relaxed by a learned potential and then loosely by DFT, which in a few left the potential's cell as it was.", "In our tests the cohesive energies of 22 transition metals missed by 0.4 eV per atom on average, and a compound carries its elements' errors in proportion.", "The formation energy is relative to bcc Na, fcc Ag, graphite and N₂ molecules.", "Our list of phases has no other structure of this formula, so none was compared.", "The gap in r²SCAN is typically 20 to 30% too narrow, by our tests."], "caution": "Some of these results are doubtful; see the notes after them.", "values": {"formation_energy_eV_per_atom": -0.014, "energy_above_hull_meV_per_atom": 230, "cohesive_energy_eV_per_atom": 4.81, "band_gap_eV": 2.83, "gap_is_direct": false, "least_direct_gap_eV": 2.99, "density_g_per_cm3": 2.95, "volume_Å3_per_atom": 17.14, "magnetic_order": "none", "dimensions_of_bonding": 3, "is_polar": false, "nearest_neighbours_Å": {"C–N": 1.16, "Ag–C": 2.04, "Na–N": 2.48}, "neighbours": {"Na": "6 N (2 at 2.48 and 4 at 2.50 Å) [NaN₆ octahedron, angles 86 to 94°]", "Ag": "2 C at 2.04 Å (180° apart)", "C": "1 N at 1.16 Å and 1 Ag at 2.04 Å (N–C–Ag 179°)", "N": "1 C at 1.16 Å and 3 Na (1 at 2.48 and 2 at 2.50 Å)"}, "shortest_distances_of_other_pairs_Å": {"Na–Na": 3.61, "Ag–Ag": 3.61}, "lowest_mixture_of_other_formulas": [{"formula": "Na2CN2", "space_group": "C2/m", "share_of_atoms": 0.417, "formation_energy_eV_per_atom": -0.58, "structure_is_from": "the Materials Project"}, {"formula": "C", "share_of_atoms": 0.25}, {"formula": "N2", "space_group": "Pa-3", "share_of_atoms": 0.167, "formation_energy_eV_per_atom": -0.016, "structure_is_from": "the Materials Project"}, {"formula": "Ag", "share_of_atoms": 0.167}], "energy_above_that_mixture_meV_per_atom": 230}, "measured": ["Measured at an unlisted temperature: a = 6.572 Å, b = 3.710 Å, c = 17.346 Å and β = 92.05° (Acta Crystallographica C 45, 1419, 1989; COD 2020359). The relaxed volume is 2.7% smaller. In the measured cell, the relaxed fractional coordinates put the farthest atom 0.41 Å from its measured place.", "Measured: volume 17.61 Å³/atom (diffraction)."], "structure": {"cell": {"a": 6.307, "b": 3.614, "c": 18.073, "beta": 86.91}, "sites": [["Na", "4e", 0, 0.642, 0.25], ["Ag", "4c", 0.25, 0.25, 0], ["C", "8f", 0.2031, 0.1758, 0.1113], ["N", "8f", 0.1781, 0.1378, 0.175]], "relaxed_in": "r²SCAN", "before_relaxation": {"source": "a measured one from the Crystallography Open Database", "space_group": "C2/c", "cell": {"a": 6.572, "b": 3.71, "c": 17.346, "beta": 92.05}, "sites": [["Na", "4e", 0, 0.5389, 0.25], ["Ag", "4c", 0.25, 0.25, 0], ["C", "8f", 0.1931, 0.1077, 0.1089], ["N", "8f", 0.1608, 0.0322, 0.1718]]}}, "notes_on_the_results": {"notes": ["The crystal's relaxation moved far from the starting structure.", "Through its 6 N, Na shares edges with 6 Na. That count leaves out Ag and C.", "No moments survive from a start with parallel spins.", "The band gap is indirect, from a point near k = (0, 0.66, 0) to the zone-boundary point k = (0.5, 0.5, 0.5). The least direct gap lies at the zone-boundary point k = (0.5, 0.5, 0.5). Here k is in the reciprocal axes of the conventional cell."]}, "run_times": {"relaxation_and_ground_state": ["r²SCAN single point, 2 runs (12 atoms): 15 s (60 k-points, spin-polarised) and 17 s (192 k-points) on 4 vCPUs (AMD EPYC).", "r²SCAN relaxation (12 atoms, 60 k-points, 9 steps): 14 s on 16 vCPUs (AMD EPYC).", "r²SCAN single point with band energies (12 atoms, 60 k-points, bands at 100 k-points): 7 s on 16 vCPUs (AMD EPYC).", "r²SCAN single point with band energies (12 atoms, 60 k-points, bands at 27 k-points): 12 s on 4 vCPUs (AMD EPYC).", "Together these used 8.5 vCPU-minutes."]}}